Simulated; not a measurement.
{"material": "amorphous Hf₀.₆Sc₀.₄O₁.₈ on monolayer MoTe₂", "family": "amorphous insulators on monolayer channels", "design": {"channel": "MoTe2", "host": "Hf", "guest": "Sc", "share": 0.4, "nitrogen": 0}, "what": "one periodic stack of amorphous Hf₀.₆Sc₀.₄O₁.₈ and monolayer MoTe₂, with two interfaces", "formula": "Hf30Mo12Sc20H8O94Te24", "method": "A stack is periodic, with one perfect trigonal prismatic sheet of 12 formula units between the two faces of a film of the insulator. The film was melted and quenched alone by the learned potential PET-MAD, with every mass set to 25 u, and four hydrogens on each face, which extra anions balance (two H₂O in an oxide). Restraints kept it within 21 Å, the anions apart, and each hydrogen on an anion near its face. That potential, with D3's dispersion, laid the sheet on the film and set the stack's height. Then r²SCAN+rVV10 relaxed its atoms for up to about eight steps at Γ, and r²SCAN at one other k-point lined up the sheet and the film's middle by the potentials at their atoms. The insulator's edges are medians over 6 cells of the glass alone, which PET-MAD quenched and r²SCAN relaxed. They are from PBE0 with 1/ε∞ of exact exchange, in one snapshot of PET-MAD's zero-point and 300 K vibrations. The sheet is cut from the 2H crystal, as r²SCAN+rVV10 relaxes that. Its edges are the free sheet's in HSE06, each moved as spin–orbit coupling moves r²SCAN's. The code is our DFT code, but for the crystal, the spin–orbit shifts and the glass's ε∞, which are VASP's.", "check_against_measurements": {"summary": "This method failed its check, against 20 barriers for holes by photoemission on MoS₂ and WS₂ of one or more layers. A change of insulator was 1.31 eV off (root mean square), where 0.5 was allowed and predicting no change gives 1.28. The values were 1.0 eV off, and the worst, one each of TiO₂ and ZnO, 2.5 eV. Three changes of channel on silica were 0.95 eV off, against 0.57. Six conduction edges by internal photoemission were from 0.4 eV too low to 1.4 eV too high. These figures are from before hydrogen was tethered to the anions in the melt. The channel's gap, which the barrier for electrons subtracts, is unchecked, as are the density, the permittivity and the bonds.", "properties": {}}, "caveats": ["The barriers rest on the dipoles of the film's faces, which the potential and the assumed amount of hydrogen set, and the standard errors leave that out. The potential feels no long-range field, and nothing keeps a film unpolarised. So a stack's barriers are for the film's middle, between faces whose own can differ by 2 eV. An insulator that is grown on a sheet may meet it quite differently, and its screening of the sheet's gap isn't included.", "A stack has a gap if r²SCAN gives it over 0.3 eV at its one k-point. The others are averaged in, and the mean is unsound if they are the majority.", "By our own rule, a cell is partly crystallised if its cations' strongest Bragg peak is over half a perfect crystal's. Glassy ones have 0.15 to 0.4 of it, and some lie between.", "The hybrid's gaps of these glasses can miss those of real films by about 2 eV either way. Silica's is 9.9 eV against a measured 8.9 (Afanas'ev and Stesmans, 2000).", "The quick quench leaves defects in some films, such as molecules of water, or silicon with under four anions."], "this_stack": {"electron_barrier_ev": 2.535, "hole_barrier_ev": 2.167, "r2scan_gap_at_one_k_point_ev": 1.506}, "mean_of_all_stacks": {"electron_barrier_ev": 2.076, "hole_barrier_ev": 2.625, "percent_with_a_gap": 100.0}, "partly_crystallised": false, "strongest_bragg_peak_of_the_cations": 0.239, "closest_pair_across_without_hydrogen": {"atoms": "Te–O", "angstrom": 3.12}, "hydrogens_on_no_anion": 0, "oxygens_with_two_or_more_hydrogens": 0, "quench_ps": 14.4, "structure_from_learned_potential": {"lattice_angstrom": [[12.271, 0.0, 0.0], [-6.135, 10.627, 0.0], [0.0, 0.0, 24.441]], "sites_fractional": [["Mo", 0.1347, 0.6491, 0.0728], ["Te", 0.7994, 0.3114, 0.9989], ["Te", 0.7963, 0.3091, 0.1464], ["Mo", 0.3005, 0.9802, 0.0717], ["Te", 0.9678, 0.6464, 0.9991], ["Te", 0.9676, 0.648, 0.1454], ["Mo", 0.135, 0.1472, 0.073], ["Te", 0.8003, 0.8121, 0.9996], ["Te", 0.8025, 0.8142, 0.147], ["Mo", 0.3035, 0.4788, 0.0734], ["Te", 0.9668, 0.1447, 0.9994], ["Te", 0.967, 0.1442, 0.147], ["Mo", 0.4675, 0.8133, 0.0727], ["Te", 0.1313, 0.4774, 0.0022], ["Te", 0.1313, 0.4762, 0.1433], ["Mo", 0.4674, 0.3128, 0.0733], ["Te", 0.134, 0.9805, 0.9986], ["Te", 0.1354, 0.9809, 0.1465], ["Mo", 0.6363, 0.6466, 0.0739], ["Te", 0.3017, 0.3132, 0.9991], ["Te", 0.3013, 0.3117, 0.1473], ["Mo", 0.8005, 0.9789, 0.0732], ["Te", 0.4697, 0.6462, 0.0003], ["Te", 0.4699, 0.6475, 0.1462], ["Mo", 0.6327, 0.1448, 0.0724], ["Te", 0.3012, 0.8123, 0.9986], ["Te", 0.3013, 0.8167, 0.1452], ["Mo", 0.8008, 0.4786, 0.0727], ["Te", 0.4675, 0.1469, 0.9989], ["Te", 0.4661, 0.1444, 0.146], ["Mo", 0.9683, 0.8145, 0.0726], ["Te", 0.6344, 0.4797, 0.0], ["Te", 0.6349, 0.4783, 0.1473], ["Mo", 0.9615, 0.3073, 0.0732], ["Te", 0.6341, 0.9784, 0.9991], ["Te", 0.6333, 0.9791, 0.1466], ["Hf", 0.8141, 0.1707, 0.733], ["O", 0.2018, 0.8265, 0.3538], ["O", 0.3283, 0.2318, 0.4737], ["O", 0.3985, 0.701, 0.548], ["O", 0.6293, 0.3515, 0.3616], ["Hf", 0.1175, 0.3827, 0.6112], ["Hf", 0.1084, 0.2953, 0.7634], ["O", 0.4286, 0.5452, 0.4343], ["O", 0.8129, 0.4817, 0.7657], ["O", 0.9822, 0.5817, 0.4137], ["Hf", 0.6143, 0.2188, 0.5115], ["O", 0.3626, 0.3084, 0.3645], ["Hf", 0.5595, 0.04, 0.3195], ["O", 0.8405, 0.0607, 0.4401], ["O", 0.1136, 0.1918, 0.4877], ["Sc", 0.6416, 0.2955, 0.6429], ["O", 0.6311, 0.4226, 0.6871], ["O", 0.9681, 0.1887, 0.3393], ["O", 0.2363, 0.6014, 0.4405], ["O", 0.838, 0.0033, 0.5483], ["Sc", 0.112, 0.9506, 0.3372], ["O", 0.6417, 0.0803, 0.536], ["Sc", 0.6949, 0.7319, 0.7884], ["Sc", 0.771, 0.1003, 0.5937], ["O", 0.5986, 0.9064, 0.6033], ["O", 0.0769, 0.6505, 0.5417], ["O", 0.3416, 0.8222, 0.4804], ["O", 0.8866, 0.8452, 0.8115], ["O", 0.3109, 0.1247, 0.6384], ["O", 0.1914, 0.8444, 0.641], ["O", 0.2495, 0.0523, 0.4018], ["O", 0.2861, 0.523, 0.8962], ["O", 0.7701, 0.0521, 0.6706], ["O", 0.9724, 0.323, 0.45], ["O", 0.9888, 0.7903, 0.5904], ["Sc", 0.4208, 0.5747, 0.7028], ["O", 0.1907, 0.0375, 0.5449], ["Sc", 0.9571, 0.1851, 0.4992], ["Sc", 0.2146, 0.8987, 0.7942], ["Hf", 0.6482, 0.8379, 0.6665], ["O", 0.0213, 0.4702, 0.6299], ["O", 0.2279, 0.3962, 0.2967], ["O", 0.8447, 0.8582, 0.3094], ["O", 0.1354, 0.1315, 0.7527], ["Hf", 0.0147, 0.6602, 0.3367], ["O", 0.4086, 0.9401, 0.8246], ["O", 0.7588, 0.8799, 0.7351], ["Sc", 0.4176, 0.5616, 0.5786], ["Sc", 0.9561, 0.7138, 0.4582], ["O", 0.8887, 0.5749, 0.6521], ["Hf", 0.9346, 0.4733, 0.7118], ["O", 0.4652, 0.4096, 0.8234], ["O", 0.4971, 0.755, 0.7122], ["Sc", 0.9106, 0.6834, 0.7912], ["O", 0.5522, 0.6348, 0.6363], ["Hf", 0.9506, 0.9594, 0.7483], ["O", 0.7496, 0.6038, 0.4275], ["O", 0.9662, 0.7769, 0.3795], ["O", 0.3401, 0.9539, 0.73], ["Hf", 0.7522, 0.8745, 0.4815], ["Sc", 0.1681, 0.8523, 0.5558], ["Hf", 0.3635, 0.0009, 0.6501], ["Hf", 0.6483, 0.5333, 0.5091], ["O", 0.0771, 0.8877, 0.7422], ["O", 0.4564, 0.0919, 0.3636], ["O", 0.5877, 0.5811, 0.7365], ["O", 0.1004, 0.2822, 0.681], ["Hf", 0.627, 0.4482, 0.7702], ["O", 0.2768, 0.492, 0.7637], ["O", 0.8354, 0.54, 0.5004], ["Hf", 0.7585, 0.6901, 0.3538], ["Hf", 0.1954, 0.1806, 0.6704], ["Hf", 0.1465, 0.2256, 0.3412], ["O", 0.0559, 0.8009, 0.2755], ["O", 0.0228, 0.009, 0.6567], ["Sc", 0.4274, 0.7296, 0.4308], ["Hf", 0.5034, 0.086, 0.7665], ["Hf", 0.8555, 0.9915, 0.3588], ["O", 0.2711, 0.6456, 0.2468], ["O", 0.1553, 0.1013, 0.2944], ["O", 0.6695, 0.1066, 0.7804], ["O", 0.6724, 0.7034, 0.5147], ["O", 0.1992, 0.3757, 0.4005], ["Sc", 0.8295, 0.208, 0.3982], ["Sc", 0.1329, 0.4774, 0.2699], ["O", 0.4327, 0.8712, 0.3808], ["O", 0.936, 0.1251, 0.7695], ["O", 0.7137, 0.0404, 0.3484], ["O", 0.7299, 0.6004, 0.8202], ["Sc", 0.7069, 0.6066, 0.6571], ["O", 0.851, 0.7239, 0.7153], ["O", 0.9788, 0.3547, 0.7552], ["Sc", 0.0853, 0.4716, 0.4056], ["O", 0.2197, 0.3053, 0.8295], ["O", 0.0369, 0.0403, 0.3892], ["Hf", 0.9336, 0.9179, 0.5869], ["Sc", 0.7727, 0.437, 0.423], ["O", 0.2335, 0.2744, 0.5971], ["O", 0.7286, 0.2578, 0.4469], ["O", 0.5204, 0.686, 0.8287], ["Hf", 0.3997, 0.4878, 0.3575], ["Hf", 0.4524, 0.2327, 0.4071], ["O", 0.2764, 0.0652, 0.8217], ["O", 0.9541, 0.2407, 0.5767], ["Hf", 0.4929, 0.8951, 0.5388], ["O", 0.5115, 0.2368, 0.5757], ["O", 0.1345, 0.5802, 0.3326], ["Hf", 0.8945, 0.517, 0.5757], ["O", 0.9439, 0.8952, 0.495], ["O", 0.5902, 0.3596, 0.4668], ["Sc", 0.2764, 0.3785, 0.4739], ["Sc", 0.223, 0.6306, 0.5179], ["O", 0.7143, 0.5291, 0.5835], ["O", 0.6544, 0.2007, 0.2768], ["O", 0.7815, 0.8063, 0.6261], ["Hf", 0.3249, 0.9351, 0.4212], ["O", 0.4514, 0.4357, 0.5362], ["O", 0.0707, 0.7591, 0.843], ["O", 0.7904, 0.2976, 0.6858], ["Hf", 0.3661, 0.4981, 0.8314], ["O", 0.2111, 0.4564, 0.5356], ["Hf", 0.1308, 0.0396, 0.4655], ["O", 0.4521, 0.0977, 0.4684], ["O", 0.8248, 0.575, 0.3163], ["O", 0.5802, 0.8584, 0.4744], ["Hf", 0.344, 0.2223, 0.5572], ["O", 0.3368, 0.308, 0.7186], ["O", 0.2954, 0.5137, 0.6402], ["O", 0.8622, 0.3698, 0.3576], ["O", 0.4107, 0.668, 0.3427], ["O", 0.1443, 0.8645, 0.4694], ["O", 0.7613, 0.3296, 0.5727], ["O", 0.5395, 0.1219, 0.681], ["O", 0.7476, 0.8254, 0.4032], ["O", 0.4479, 0.9052, 0.2711], ["O", 0.9479, 0.4743, 0.2604], ["O", 0.0465, 0.6578, 0.7349], ["O", 0.5773, 0.5863, 0.3317], ["Hf", 0.3239, 0.2323, 0.7932], ["O", 0.3722, 0.9413, 0.5745], ["O", 0.5114, 0.249, 0.7801], ["Hf", 0.0219, 0.7629, 0.6773], ["Hf", 0.7515, 0.3752, 0.3027], ["Sc", 0.3175, 0.7696, 0.3154], ["H", 0.9865, 0.7917, 0.2536], ["H", 0.3401, 0.6628, 0.2226], ["H", 0.4936, 0.711, 0.3262], ["H", 0.9461, 0.5132, 0.2262], ["H", 0.2055, 0.4545, 0.9068], ["H", 0.4313, 0.956, 0.8626], ["H", 0.496, 0.7474, 0.8189], ["H", 0.0569, 0.7877, 0.8776]]}, "structure_after_r2scan": {"lattice_angstrom": [[12.271, 0.0, 0.0], [-6.135, 10.627, 0.0], [0.0, 0.0, 24.441]], "sites_fractional": [["Mo", 0.1158, 0.6176, 0.0641], ["Te", 0.7809, 0.2798, 0.9897], ["Te", 0.7773, 0.2781, 0.1382], ["Mo", 0.2824, 0.9493, 0.0623], ["Te", 0.9484, 0.6146, 0.9901], ["Te", 0.9481, 0.6161, 0.1367], ["Mo", 0.1152, 0.1181, 0.0636], ["Te", 0.7807, 0.7805, 0.9894], ["Te", 0.783, 0.782, 0.1388], ["Mo", 0.2845, 0.4463, 0.0645], ["Te", 0.9464, 0.1139, 0.9901], ["Te", 0.9473, 0.1121, 0.1387], ["Mo", 0.4456, 0.7794, 0.0633], ["Te", 0.112, 0.4439, 0.9936], ["Te", 0.114, 0.446, 0.1363], ["Mo", 0.4459, 0.2794, 0.0637], ["Te", 0.1134, 0.9492, 0.9899], ["Te", 0.1156, 0.9499, 0.1363], ["Mo", 0.618, 0.6166, 0.0648], ["Te", 0.2822, 0.2825, 0.9891], ["Te", 0.2818, 0.28, 0.1386], ["Mo", 0.7824, 0.9462, 0.0641], ["Te", 0.4506, 0.6131, 0.9908], ["Te", 0.4499, 0.6154, 0.1374], ["Mo", 0.6133, 0.1153, 0.0635], ["Te", 0.2808, 0.7808, 0.9889], ["Te", 0.2819, 0.7862, 0.1366], ["Mo", 0.783, 0.4462, 0.0637], ["Te", 0.4483, 0.1157, 0.9889], ["Te", 0.4464, 0.1134, 0.1376], ["Mo", 0.946, 0.7812, 0.0635], ["Te", 0.6156, 0.4481, 0.991], ["Te", 0.6155, 0.446, 0.1372], ["Mo", 0.9421, 0.2755, 0.0652], ["Te", 0.6143, 0.9469, 0.9906], ["Te", 0.6136, 0.9472, 0.1368], ["Hf", 0.8093, 0.1817, 0.7369], ["O", 0.2063, 0.8295, 0.356], ["O", 0.3319, 0.2326, 0.4768], ["O", 0.4028, 0.7072, 0.5491], ["O", 0.635, 0.3545, 0.3653], ["Hf", 0.1253, 0.39, 0.6133], ["Hf", 0.1055, 0.2999, 0.7668], ["O", 0.4323, 0.5511, 0.4362], ["O", 0.8241, 0.502, 0.77], ["O", 0.9867, 0.5848, 0.4179], ["Hf", 0.6195, 0.2256, 0.5151], ["O", 0.3691, 0.3138, 0.3675], ["Hf", 0.5612, 0.039, 0.3219], ["O", 0.8445, 0.0635, 0.4435], ["O", 0.1188, 0.1971, 0.4892], ["Sc", 0.647, 0.3128, 0.6467], ["O", 0.6408, 0.4409, 0.6919], ["O", 0.9706, 0.1912, 0.3429], ["O", 0.2394, 0.6067, 0.441], ["O", 0.8465, 0.0104, 0.5506], ["Sc", 0.1135, 0.9549, 0.3389], ["O", 0.6489, 0.0873, 0.5374], ["Sc", 0.6976, 0.7481, 0.7934], ["Sc", 0.7761, 0.1072, 0.5958], ["O", 0.6079, 0.9132, 0.6024], ["O", 0.0822, 0.6597, 0.5428], ["O", 0.3473, 0.8272, 0.4815], ["O", 0.8943, 0.8614, 0.814], ["O", 0.3119, 0.1289, 0.641], ["O", 0.1986, 0.8604, 0.6431], ["O", 0.2544, 0.0568, 0.4029], ["O", 0.2714, 0.5639, 0.8881], ["O", 0.7626, 0.0623, 0.6742], ["O", 0.9777, 0.3258, 0.4515], ["O", 0.9935, 0.7958, 0.5931], ["Sc", 0.4281, 0.5879, 0.7051], ["O", 0.1871, 0.0408, 0.5485], ["Sc", 0.9624, 0.1901, 0.502], ["Sc", 0.2246, 0.8968, 0.7903], ["Hf", 0.6543, 0.849, 0.6682], ["O", 0.0284, 0.4783, 0.6297], ["O", 0.2263, 0.3979, 0.2979], ["O", 0.854, 0.8631, 0.3135], ["O", 0.1406, 0.1435, 0.7566], ["Hf", 0.021, 0.6681, 0.3423], ["O", 0.4096, 0.935, 0.826], ["O", 0.7642, 0.8889, 0.7365], ["Sc", 0.4279, 0.5714, 0.5802], ["Sc", 0.9631, 0.7197, 0.4636], ["O", 0.8982, 0.5849, 0.6557], ["Hf", 0.9399, 0.4865, 0.7172], ["O", 0.4686, 0.4324, 0.8245], ["O", 0.5002, 0.768, 0.7113], ["Sc", 0.9182, 0.7021, 0.7951], ["O", 0.5604, 0.6458, 0.6387], ["Hf", 0.956, 0.97, 0.7495], ["O", 0.7551, 0.6081, 0.4313], ["O", 0.9721, 0.7825, 0.3848], ["O", 0.3537, 0.9501, 0.729], ["Hf", 0.756, 0.8773, 0.485], ["Sc", 0.1754, 0.8609, 0.5592], ["Hf", 0.375, 0.0118, 0.6519], ["Hf", 0.6544, 0.5374, 0.5129], ["O", 0.0862, 0.8997, 0.7447], ["O", 0.4624, 0.0951, 0.3665], ["O", 0.5996, 0.6026, 0.739], ["O", 0.1098, 0.2944, 0.6847], ["Hf", 0.6354, 0.4675, 0.7744], ["O", 0.281, 0.5009, 0.7643], ["O", 0.8404, 0.546, 0.5047], ["Hf", 0.765, 0.6944, 0.3577], ["Hf", 0.2007, 0.1884, 0.674], ["Hf", 0.1494, 0.2313, 0.3434], ["O", 0.0572, 0.8024, 0.2788], ["O", 0.0285, 0.0181, 0.6598], ["Sc", 0.4315, 0.7332, 0.4321], ["Hf", 0.4966, 0.0989, 0.7723], ["Hf", 0.8589, 0.9948, 0.3625], ["O", 0.2688, 0.6433, 0.2453], ["O", 0.159, 0.1065, 0.2972], ["O", 0.6668, 0.1229, 0.7849], ["O", 0.6713, 0.705, 0.518], ["O", 0.2057, 0.3814, 0.4026], ["Sc", 0.8305, 0.2095, 0.4016], ["Sc", 0.1299, 0.476, 0.2689], ["O", 0.4352, 0.8729, 0.3812], ["O", 0.9342, 0.1326, 0.7696], ["O", 0.7163, 0.042, 0.3516], ["O", 0.7381, 0.6199, 0.8243], ["Sc", 0.7152, 0.6215, 0.6601], ["O", 0.8632, 0.7395, 0.7176], ["O", 0.9799, 0.3639, 0.7595], ["Sc", 0.0893, 0.4731, 0.4061], ["O", 0.2224, 0.3177, 0.8323], ["O", 0.0411, 0.0442, 0.3924], ["Hf", 0.9441, 0.9275, 0.5887], ["Sc", 0.7798, 0.4438, 0.4257], ["O", 0.2352, 0.2787, 0.6], ["O", 0.7349, 0.2649, 0.4506], ["O", 0.5195, 0.6963, 0.8303], ["Hf", 0.4043, 0.4922, 0.3598], ["Hf", 0.4595, 0.2377, 0.4094], ["O", 0.3143, 0.0807, 0.8069], ["O", 0.9611, 0.2459, 0.58], ["Hf", 0.4992, 0.9016, 0.5394], ["O", 0.5138, 0.2407, 0.5793], ["O", 0.1312, 0.5801, 0.3319], ["Hf", 0.9026, 0.5235, 0.5799], ["O", 0.9469, 0.8957, 0.4971], ["O", 0.5955, 0.3649, 0.4702], ["Sc", 0.2816, 0.3822, 0.4768], ["Sc", 0.2274, 0.6362, 0.519], ["O", 0.7173, 0.5326, 0.5881], ["O", 0.6569, 0.2018, 0.281], ["O", 0.7907, 0.8185, 0.6281], ["Hf", 0.3304, 0.9401, 0.4227], ["O", 0.4539, 0.438, 0.539], ["O", 0.0827, 0.7705, 0.8443], ["O", 0.7952, 0.3136, 0.6898], ["Hf", 0.3571, 0.5106, 0.8346], ["O", 0.2157, 0.4619, 0.5368], ["Hf", 0.1367, 0.0445, 0.4668], ["O", 0.458, 0.1021, 0.471], ["O", 0.8324, 0.5768, 0.3207], ["O", 0.5851, 0.8632, 0.4753], ["Hf", 0.3458, 0.2261, 0.5607], ["O", 0.3497, 0.315, 0.7201], ["O", 0.3047, 0.5213, 0.6413], ["O", 0.8683, 0.3727, 0.3609], ["O", 0.4115, 0.6689, 0.3428], ["O", 0.1527, 0.8731, 0.472], ["O", 0.7659, 0.3361, 0.5759], ["O", 0.5396, 0.1454, 0.6877], ["O", 0.7533, 0.8281, 0.4069], ["O", 0.4493, 0.9066, 0.2724], ["O", 0.9383, 0.4485, 0.2567], ["O", 0.0609, 0.6726, 0.7373], ["O", 0.5836, 0.5908, 0.336], ["Hf", 0.3373, 0.2522, 0.7947], ["O", 0.3795, 0.948, 0.5766], ["O", 0.5274, 0.2751, 0.7864], ["Hf", 0.0303, 0.7732, 0.6799], ["Hf", 0.7578, 0.3758, 0.3056], ["Sc", 0.3186, 0.7697, 0.3151], ["H", 0.9875, 0.7932, 0.257], ["H", 0.3393, 0.6572, 0.2228], ["H", 0.4941, 0.7131, 0.3259], ["H", 0.9349, 0.4846, 0.2219], ["H", 0.1878, 0.5521, 0.8865], ["H", 0.4246, 0.9437, 0.8648], ["H", 0.4957, 0.7604, 0.8271], ["H", 0.0785, 0.7981, 0.8808]]}, "definitions": "The barrier for holes is the channel's valence edge less the insulator's, and that for electrons is the insulator's conduction edge less the channel's. By our own rule, the glass's valence edge passes over one filled level for every 20 anions, which in oxides usually puts it 0.2 to 0.7 eV under the highest, and with nitrogen can put it further. Its conduction edge passes over up to as many empty levels that are spread over fewer than ten atoms.", "run_times": ["r²SCAN and HSE06 on the channel in our DFT code, 2 runs (3 to 12 atoms): 17 to 235 s each on 16 vCPUs (AMD EPYC, Intel Xeon).", "melt, quench and vibrations of the glass with PET-MAD, 6 runs (98 atoms): 1,134 to 1,281 s each on 4 vCPUs (Intel Xeon).", "r²SCAN relaxation of the glass in our DFT code, 6 runs (98 atoms): 154 to 332 s each on 16 vCPUs (AMD EPYC, Intel Xeon).", "levels of the glass in our DFT code, once with HSE06 and twice with dielectric-dependent PBE0, 6 runs (98 atoms): 350 to 711 s each on 16 vCPUs (AMD EPYC, Intel Xeon).", "melt and quench of the film with PET-MAD, 16 runs (152 atoms): 2,460 to 2,853 s each on 4 vCPUs (AMD EPYC).", "relaxation of the sheet on the film with PET-MAD and D3, 16 runs (188 atoms): 469 to 1,089 s each on 4 vCPUs (AMD EPYC).", "r²SCAN+rVV10 relaxation of the stack in our DFT code, 16 runs (188 atoms): 131 to 362 s each on 16 vCPUs (AMD EPYC, Intel Xeon)."]}